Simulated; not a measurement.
{"formula": "KMn5Se8", "space_group": "C2/m", "property": "electric field gradients and quadrupole couplings", "method": {"name": "r²SCAN", "program": "dft", "known_error": "In our tests on 74 crystals, none a known magnet or with a U, 83 quadrupole couplings lay typically 10% from the measured ones, but small ones can be far off, and in four salts with nearly degenerate d orbitals Fe's Mössbauer splittings were mostly 1.6 to 3 times too large."}, "notes": ["The gradients are for atoms at rest. Vzz is the tensor's principal value of largest size. A coupling is the size of eQVzz/h, for the isotope's tabulated quadrupole moment Q (Stone, IAEA, INDC(NDS)-0833, 2021). A site's number counts its element's sites in the structure's order.", "The gradients are those of the magnetic state, whose order, uneven filling of the orbitals or slight distortion can give a site a gradient or an asymmetry that the structure's symmetry forbids. Where it makes a site's atoms differ, the largest is given. An NQR line leaves out the hyperfine field of that order, which would split it.", "The remaining notes are on the crystal's structure and ground state.", "Without a U, r²SCAN can turn an insulating sulfide or selenide with moments into a metal, as r²SCAN did GaV₄S₈ in our tests, though most such metals had no gap in HSE06 either.", "r²SCAN can give a metal moments that are too large, or that the real one lacks, and can choose the wrong order.", "r²SCAN's large moments on Mn made several metals' volumes over 5% too large in our tests."], "caution": "Some of these results are doubtful; see the notes after them.", "values": {"sites": {"K": {"Vzz_1e21_V_per_m2": 1.44, "asymmetry": 0.93, "isotope": "39K", "quadrupole_coupling_size_MHz": 2.09, "highest_NQR_line_MHz": 1.19}, "Mn1": {"Vzz_1e21_V_per_m2": -1.27, "asymmetry": 0.23, "Vzz_axis": "towards a neighbouring Se", "isotope": "55Mn", "quadrupole_coupling_size_MHz": 10.1, "highest_NQR_line_MHz": 3.01}, "Mn2": {"Vzz_1e21_V_per_m2": 0.48, "asymmetry": 0.6, "Vzz_axis": "at 51° to its shortest bond (to Se)", "isotope": "55Mn", "quadrupole_coupling_size_MHz": 3.82, "highest_NQR_line_MHz": 1.08}, "Mn3": {"Vzz_1e21_V_per_m2": 0.73, "asymmetry": 0.39, "Vzz_axis": "along c", "isotope": "55Mn", "quadrupole_coupling_size_MHz": 5.84, "highest_NQR_line_MHz": 1.7}, "Se1": {"Vzz_1e21_V_per_m2": 8.91, "asymmetry": 0.79}, "Se2": {"Vzz_1e21_V_per_m2": -9.7, "asymmetry": 0.11}, "Se3": {"Vzz_1e21_V_per_m2": -5.77, "asymmetry": 0.03}, "Se4": {"Vzz_1e21_V_per_m2": -8.58, "asymmetry": 0.69}}}, "structure": {"cell": {"a": 19.059, "b": 3.755, "c": 9.045, "beta": 104.51}, "sites": [["K", "2a", 0, 0, 0], ["Mn", "2d", 0, 0.5, 0.5], ["Mn", "4i", 0.1567, 0, 0.4721], ["Mn", "4i", 0.205, 0, 0.8403], ["Se", "4i", 0.0731, 0, 0.6573], ["Se", "4i", 0.2631, 0, 0.3443], ["Se", "4i", 0.3336, 0, 0.0075], ["Se", "4i", 0.4183, 0, 0.6813]], "relaxed_in": "r²SCAN", "starting_structure": "a calculated one from the Alexandria database"}, "ground_state": {"method": "r²SCAN", "program": "dft", "energy_above_hull_meV_per_atom": 16, "magnetic_order": "ferromagnetic"}, "notes_on_the_results": {"notes": ["At Mn2, a coarser mesh of k-points changes the gradient by 6%.", "At Mn3, a coarser mesh of k-points changes the gradient by 9%.", "By Löwdin's projections, Mn1's d orbitals hold 5.37 electrons, and dxy + dx²−y² − (dxz + dyz)/2 − dz² is −0.01, with z along the axis of Vzz; Mn2's d orbitals hold 5.35 electrons, and dxy + dx²−y² − (dxz + dyz)/2 − dz² is 0.00, with z along the axis of Vzz; Mn3's d orbitals hold 5.36 electrons, and dxy + dx²−y² − (dxz + dyz)/2 − dz² is −0.01, with z along the axis of Vzz. These counts move charge from anions to cations, so they compare only between sites with like neighbours, and to about 0.03 electron. A positive imbalance makes Vzz more positive, but uneven p orbitals, which aren't counted, often outweigh it.", "At K, Se1, Se2, Se3 and Se4, a coarser mesh of k-points may change the gradient by up to a quarter, or by 0.04 × 10²¹ V/m² where it is small.", "Where the asymmetry is near 1, Vzz's sign and axis say little."]}, "run_times": {"this_property": ["r²SCAN single point with electric field gradients, 2 runs (14 atoms, spin-polarised): 48 s (360 k-points) and 4.3 min (648 k-points) on 16 vCPUs.", "r²SCAN single point (14 atoms, 360 k-points, spin-polarised): 3.8 min on 16 vCPUs (Intel Xeon).", "Together these used 2.4 vCPU-hours."]}}